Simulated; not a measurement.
{"formula": "TlZnAsO4", "space_group": "P2_1", "property": "Pockels effect", "method": {"name": "r²SCAN perturbation theory for χ⁽²⁾, the Raman tensors, the Born charges and the vibrations at Γ, in a clamped cell at 0 K and at low optical frequency", "program": "The DFT code, with our own scripts for combining those by Veithen, Gonze and Ghosez's formula", "known_error": "In our tests on ten bulk crystals with gaps over 1.5 eV in r²SCAN, a main entry was typically 16% from the measured one and 0.6 to 1.3 times it, but three or four times off against films of AlN and GaN, and other entries were rougher."}, "notes": ["r is in Voigt's notation, with x along a, y along b and z normal to both. Symmetry gives the entries that aren't listed, and all change sign in the inverted crystal.", "Each largest value is over all polarisations of the light and directions of the field. The field's sense, which isn't given, is the one that makes r positive, and its parts' signs follow that.", "A field E changes the refractive index n by −n³rE/2.", "The electrons' and the ions' parts are given for the six largest entries only.", "r²SCAN can make the gap of an oxide of Zn far too narrow and the electrons' response too large, as in our tests it made ZnO's d₃₃ three times what Zu et al. (arXiv:2304.14532) measured.", "The tests that give the known error had no compound of Tl.", "The values leave out spin–orbit coupling.", "The remaining notes are on the crystal's structure and ground state.", "The gap in r²SCAN is typically 20 to 30% too narrow, by our tests.", "With spin–orbit coupling a gap in r²SCAN is usually too narrow, so it needn't be nearer the real one than the gap without."], "structure": {"cell": {"a": 8.949, "b": 5.645, "c": 8.924, "beta": 91.25}, "sites": [["Tl", "2a", 0.0023, 0, 0.3243], ["Tl", "2a", 0.4972, 0.9659, 0.1874], ["Zn", "2a", 0.172, 0.9521, 0.9268], ["Zn", "2a", 0.3218, 0.4826, 0.4012], ["As", "2a", 0.19, 0.4561, 0.0647], ["As", "2a", 0.313, 0.9817, 0.6009], ["O", "2a", 0.0209, 0.4902, 0.9776], ["O", "2a", 0.1713, 0.3922, 0.2483], ["O", "2a", 0.1799, 0.8779, 0.716], ["O", "2a", 0.2772, 0.2717, 0.5661], ["O", "2a", 0.2853, 0.2378, 0.9782], ["O", "2a", 0.2854, 0.7117, 0.0415], ["O", "2a", 0.3015, 0.8231, 0.44], ["O", "2a", 0.4821, 0.9533, 0.6875]], "relaxed_in": "r²SCAN", "starting_structure": "a calculated one from the Materials Project"}, "values": {"largest_r_pm_per_V": 2.59, "largest_n3r_pm_per_V": 17.3, "largest_n3r_over_the_permittivity_along_the_field_pm_per_V": 1.23, "of_the_largest_r": {"light_polarised": "along b", "field": "along b", "electrons_part_pm_per_V": 0.9, "ions_part_pm_per_V": 1.69, "clamped_permittivity_along_the_field": 15.4, "vibrations_that_give_most": [{"frequency_cm-1": 55, "part_pm_per_V": 1.57, "kinetic_energy": "35% on Tl, 26% on O, 21% on Zn and 19% on As"}]}, "of_the_largest_n3r_over_the_permittivity": {"light_polarised": "at θ = 62° from z and φ = 79° from x", "field": "at θ = 34° from z and φ = −66° from x", "refractive_index": 1.884, "r_pm_per_V": 2.14, "electrons_part_pm_per_V": 0.56, "ions_part_pm_per_V": 1.57, "clamped_permittivity_along_the_field": 11.6, "vibrations_that_give_most": [{"frequency_cm-1": 55, "part_pm_per_V": 0.61, "kinetic_energy": "35% on Tl, 26% on O, 21% on Zn and 19% on As"}, {"frequency_cm-1": 65, "part_pm_per_V": 0.5, "kinetic_energy": "49% on Tl, 18% on Zn, 17% on O and 17% on As"}]}, "r_pm_per_V": {"r22": -2.59, "r43": 1.54, "r32": 1.16, "r52": -0.73, "r41": 0.6, "r61": 0.59, "r12": 0.34, "r63": 0.12}, "electrons_parts_pm_per_V": {"r22": -0.9, "r43": 0.39, "r32": 0.39, "r52": -0.04, "r41": -0.03, "r61": 0.2}, "ions_parts_pm_per_V": {"r22": -1.69, "r43": 1.15, "r32": 0.77, "r52": -0.7, "r41": 0.63, "r61": 0.39}, "refractive_indices_for_light_polarised": {"at θ = 42° from z and φ = 180° from x": 1.877, "at θ = 48° from z and φ = 0° from x": 1.883, "along b": 1.885}}, "ground_state": {"method": "r²SCAN", "program": "dft", "energy_above_hull_meV_per_atom": 0, "magnetic_order": "none"}, "notes_on_the_results": {"notes": ["The electrons' response keeps r²SCAN's own gap, which is about 3.8 eV on its k-mesh, though a mesh can miss the band edges. The cell is clamped, as above its acoustic resonances, so the part that a piezoelectric strain adds is left out.", "An assumed error of 0.06 eV/Å² in the force constants could change the largest r by about 0.38 pm/V.", "The product n³r is largest for about the same light and field as r.", "An assumed error of 0.06 eV/Å² in the force constants could change the r in the largest n³r over the permittivity by about 0.28 pm/V."]}, "run_times": {"this_property": ["r²SCAN DFPT Raman tensors and χ⁽²⁾ with their ground state (28 atoms, 12 k-points, 36-point k-mesh for the density and further k-points of its own for the field's response): 5.7 min on 16 vCPUs (Intel Xeon).", "r²SCAN DFPT Γ-point phonons, permittivity and Born charges with their ground state (28 atoms, 24 k-points, further k-points of its own for the field's response): 3.2 min on 16 vCPUs (Intel Xeon).", "Together these used 2.4 vCPU-hours."]}}